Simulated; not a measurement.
{"formula": "CePtSn", "space_group": "P-62m", "property": "Bader charges", "method": {"name": "r²SCAN, with Bader's analysis of the density", "program": "our DFT code", "known_error": "In our tests on over 100 crystals, our DFT code's and VASP's mean charges of an element differed by 0.01 e in the median, and by about 0.3 e at most, in perchlorates, where our DFT code's match a calculation with all the electrons."}, "notes": ["Sites are numbered by element in the order of the structure's list, and are given only where an element's atoms differ by 0.05 e or more.", "A Bader charge is not an oxidation state: in a salt it's usually smaller, and in an alloy it also counts how the atoms share the space.", "Our own script averages the atoms' charges, and gives any maximum of the density on a bond between two like atoms of a non-metal or metalloid to those atoms.", "Electrons between the atoms, as in an electride, count as an atom's unless the density has a maximum there.", "The values leave out spin–orbit coupling.", "The remaining notes are on the crystal's structure and ground state.", "r²SCAN leaves the 4f electron of trivalent Ce at the Fermi level, which can make an insulator a metal. A partly filled 4f shell has several states in r²SCAN, and a calculation can end in one that is up to 0.1 eV per atom above the lowest.", "r²SCAN can give a metal moments that are too large, or that the real one lacks, and can choose the wrong order."], "caution": "The crystal's structure or ground state is in some doubt; see the notes after the results.", "values": {"mean_charges_e": {"Ce": 1.49, "Pt": -1.54, "Sn": 0.04}, "charges_of_unlike_sites_e": {"Pt1": -1.44, "Pt2": -1.58}, "mean_basin_volumes_Å3": {"Ce": 20.6, "Pt": 26.2, "Sn": 22.9}}, "structure": {"cell": {"a": 7.61, "c": 4.169}, "sites": [["Ce", "3f", 0.4138, 0, 0], ["Pt", "1a", 0, 0, 0], ["Pt", "2d", "1/3", "2/3", 0.5], ["Sn", "3g", 0.7496, 0, 0.5]], "relaxed_in": "r²SCAN", "starting_structure": "a calculated one from the Materials Project"}, "ground_state": {"method": "r²SCAN", "program": "our DFT code", "energy_above_hull_meV_per_atom": 0, "magnetic_order": "ferromagnetic", "kind_of_order_is_decided_in_this_method": false}, "notes_on_the_results": {"notes": ["The remaining notes are on the crystal's structure and ground state.", "The magnetic order is undecided, since the lowest states are too close to rank with confidence.", "Spin–orbit coupling takes the ground state's density of states at the Fermi level from 0.32 to 0.39 per eV per atom."]}, "run_times": {"this_property": ["Our DFT code, r²SCAN single point with Bader charges (9 atoms, 588 k-points, spin-polarised): 4.5 min on 4 vCPUs (AMD EPYC)."]}}